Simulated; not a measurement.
{"material": "amorphous Sm₀.₉Nb₀.₁O₁.₁₆N₀.₂₉ on GaN", "family": "amorphous insulators on GaN and silicon carbide", "design": {"channel": "GaN", "host": "Sm", "guest": "Nb", "share": 0.1, "nitrogen": 0.2}, "what": "one periodic stack of amorphous Sm₀.₉Nb₀.₁O₁.₁₆N₀.₂₉ and GaN(0001), with two interfaces", "formula": "Ga120Nb4Sm38H18N134O55", "method": "Quenched from the melt with the learned potential PET-MAD, and partly relaxed in r²SCAN (our DFT code) with the channel's inner planes held. The barriers use this stack's line-up, HSE06 edges for the channel, and dielectric-dependent PBE0 edges for the vibrating glass. The channel is two mirrored halves, whose backs are capped with hydrogen and face each other across a gap.", "check_against_measurements": {"summary": "Barriers for holes were compared with 18 photoemission values from three groups, mostly of simple oxides on GaN. A change of insulator within one group's values was 0.63 eV off, against 1.03 eV for predicting no change, but among the metal oxides alone it was hardly better than predicting no change. Barriers for electrons failed the same check (1.6 eV off, no better than no change), and oxynitrides, the interface's own dipole and the other properties are unchecked.", "properties": {"barrier for holes": {"bar": "missed, with an error in a change of 0.63 eV, where 0.5 was allowed and predicting no change gives 1.03", "least_change_taken_as_resolved": "0.65 eV"}}, "failed": {"barrier for electrons": "an error in a change of 1.63 eV, against a bar of 0.50 and 1.60 for predicting no change"}}, "known_limit": "Against 12 measured cases on GaN and SiC, ten of this method's conduction edges were within about 0.8 eV, as often high as low. MgO's was about 3 eV too low, and that of an oxide of Al and Ti 1.5 eV too high. So a change in the barrier for electrons between insulators was no better than predicting none. Where our DFT code holds a lanthanide's 4f shell in the core, it uses pslibrary's PAW files with an added f projector. That projector was set by agreement with VASP, so a repeat in VASP isn't wholly independent.", "caveats": ["The learned potential treated Sm as Y. DFT has Sm with its 4f shell in the core, so the edges leave out any 4f levels.", "By our own rule, a cell is partly crystallised if its cations' strongest Bragg peak is over half a perfect crystal's. Glassy ones have 0.15 to 0.4 of it, and some lie between.", "The hybrid's gaps of these glasses can miss those of real films by about 2 eV either way. Silica's is 9.9 eV against a measured 8.9 (Afanas'ev and Stesmans, 2000), and MgO's barriers on GaN are 2.3 eV for holes and 0.1 for electrons, against a measured 1.2 and 2.8 (Supardan and colleagues, 2019)."], "quench_ps": 13.8, "partly_crystallised": false, "strongest_bragg_peak_of_the_cations": 0.289, "barriers_ev": {"electrons": 1.043, "holes": -0.338}, "r2scan_gap_at_one_k_point_ev": 1.958, "largest_force_left_ev_angstrom": 0.114, "structure_from_learned_potential": {"lattice_angstrom": [[9.567, 5.524, 0.0], [-9.567, 5.524, 0.0], [0.0, 0.0, 47.742]], "sites_fractional": [["Ga", 0.9971, 0.4929, 0.5904], ["Ga", 0.1604, 0.8265, 0.5799], ["Ga", 0.0083, 0.0076, 0.5922], ["Ga", 0.164, 0.3362, 0.5865], ["Ga", 0.3377, 0.6813, 0.5902], ["Ga", 0.3387, 0.1594, 0.5886], ["Ga", 0.4827, 0.4887, 0.5865], ["Ga", 0.6711, 0.823, 0.5875], ["Ga", 0.5016, 0.9975, 0.5807], ["Ga", 0.6657, 0.3449, 0.589], ["Ga", 0.8376, 0.6653, 0.5884], ["Ga", 0.8265, 0.1612, 0.5867], ["N", 0.1624, 0.6605, 0.5744], ["N", 0.3312, 0.9923, 0.5729], ["N", 0.1746, 0.17, 0.5752], ["N", 0.3281, 0.5093, 0.5739], ["N", 0.5089, 0.8349, 0.5733], ["N", 0.4949, 0.3286, 0.5737], ["N", 0.663, 0.6535, 0.5746], ["N", 0.8364, 0.9962, 0.5755], ["N", 0.6622, 0.1721, 0.5744], ["N", 0.8375, 0.5001, 0.5744], ["N", 0.9992, 0.838, 0.5746], ["N", 0.9928, 0.3282, 0.5739], ["Ga", 0.166, 0.6629, 0.5329], ["Ga", 0.3333, 0.0011, 0.5313], ["Ga", 0.1674, 0.1669, 0.5341], ["Ga", 0.3326, 0.5012, 0.5333], ["Ga", 0.5009, 0.8313, 0.5323], ["Ga", 0.4997, 0.3329, 0.5332], ["Ga", 0.6662, 0.6643, 0.5335], ["Ga", 0.8345, 0.9994, 0.5341], ["Ga", 0.6682, 0.1698, 0.5327], ["Ga", 0.8345, 0.5, 0.5338], ["Ga", 0.9973, 0.8344, 0.5329], ["Ga", 0.9993, 0.3333, 0.5333], ["N", 0.0, 0.5, 0.5199], ["N", 0.1667, 0.8333, 0.5199], ["N", 0.0, 0.0, 0.5199], ["N", 0.1667, 0.3333, 0.5199], ["N", 0.3333, 0.6667, 0.5199], ["N", 0.3333, 0.1667, 0.5199], ["N", 0.5, 0.5, 0.5199], ["N", 0.6667, 0.8333, 0.5199], ["N", 0.5, 0.0, 0.5199], ["N", 0.6667, 0.3333, 0.5199], ["N", 0.8333, 0.6667, 0.5199], ["N", 0.8333, 0.1667, 0.5199], ["Ga", 0.0, 0.5, 0.4789], ["Ga", 0.1667, 0.8333, 0.4789], ["Ga", 0.0, 0.0, 0.4789], ["Ga", 0.1667, 0.3333, 0.4789], ["Ga", 0.3333, 0.6667, 0.4789], ["Ga", 0.3333, 0.1667, 0.4789], ["Ga", 0.5, 0.5, 0.4789], ["Ga", 0.6667, 0.8333, 0.4789], ["Ga", 0.5, 0.0, 0.4789], ["Ga", 0.6667, 0.3333, 0.4789], ["Ga", 0.8333, 0.6667, 0.4789], ["Ga", 0.8333, 0.1667, 0.4789], ["N", 0.1667, 0.6667, 0.4655], ["N", 0.3333, 1.0, 0.4655], ["N", 0.1667, 0.1667, 0.4655], ["N", 0.3333, 0.5, 0.4655], ["N", 0.5, 0.8333, 0.4655], ["N", 0.5, 0.3333, 0.4655], ["N", 0.6667, 0.6667, 0.4655], ["N", 0.8333, 1.0, 0.4655], ["N", 0.6667, 0.1667, 0.4655], ["N", 0.8333, 0.5, 0.4655], ["N", 0.0, 0.8333, 0.4655], ["N", 1.0, 0.3333, 0.4655], ["Ga", 0.1667, 0.6667, 0.4245], ["Ga", 0.3333, 1.0, 0.4245], ["Ga", 0.1667, 0.1667, 0.4245], ["Ga", 0.3333, 0.5, 0.4245], ["Ga", 0.5, 0.8333, 0.4245], ["Ga", 0.5, 0.3333, 0.4245], ["Ga", 0.6667, 0.6667, 0.4245], ["Ga", 0.8333, 1.0, 0.4245], ["Ga", 0.6667, 0.1667, 0.4245], ["Ga", 0.8333, 0.5, 0.4245], ["Ga", 0.0, 0.8333, 0.4245], ["Ga", 1.0, 0.3333, 0.4245], ["N", 0.0, 0.5, 0.4111], ["N", 0.1667, 0.8333, 0.4111], ["N", 0.0, 0.0, 0.4111], ["N", 0.1667, 0.3333, 0.4111], ["N", 0.3333, 0.6667, 0.4111], ["N", 0.3333, 0.1667, 0.4111], ["N", 0.5, 0.5, 0.4111], ["N", 0.6667, 0.8333, 0.4111], ["N", 0.5, 0.0, 0.4111], ["N", 0.6667, 0.3333, 0.4111], ["N", 0.8333, 0.6667, 0.4111], ["N", 0.8333, 0.1667, 0.4111], ["Ga", 0.0, 0.5, 0.3701], ["Ga", 0.1667, 0.8333, 0.3701], ["Ga", 0.0, 0.0, 0.3701], ["Ga", 0.1667, 0.3333, 0.3701], ["Ga", 0.3333, 0.6667, 0.3701], ["Ga", 0.3333, 0.1667, 0.3701], ["Ga", 0.5, 0.5, 0.3701], ["Ga", 0.6667, 0.8333, 0.3701], ["Ga", 0.5, 0.0, 0.3701], ["Ga", 0.6667, 0.3333, 0.3701], ["Ga", 0.8333, 0.6667, 0.3701], ["Ga", 0.8333, 0.1667, 0.3701], ["N", 0.1667, 0.6667, 0.3567], ["N", 0.3333, 1.0, 0.3567], ["N", 0.1667, 0.1667, 0.3567], ["N", 0.3333, 0.5, 0.3567], ["N", 0.5, 0.8333, 0.3567], ["N", 0.5, 0.3333, 0.3567], ["N", 0.6667, 0.6667, 0.3567], ["N", 0.8333, 1.0, 0.3567], ["N", 0.6667, 0.1667, 0.3567], ["N", 0.8333, 0.5, 0.3567], ["N", 0.0, 0.8333, 0.3567], ["N", 1.0, 0.3333, 0.3567], ["H", 0.3333, 1.0, 0.3353], ["H", 0.1667, 0.1667, 0.3353], ["H", 0.3333, 0.5, 0.3353], ["H", 0.5, 0.8333, 0.3353], ["H", 0.6667, 0.6667, 0.3353], ["H", 0.6667, 0.1667, 0.3353], ["H", 0.8333, 0.5, 0.3353], ["H", 0.0, 0.8333, 0.3353], ["H", 1.0, 0.3333, 0.3353], ["Ga", 0.9963, 0.5026, 0.9986], ["Ga", 0.1637, 0.8327, 0.9997], ["Ga", 0.9986, 0.9969, 0.0003], ["Ga", 0.1614, 0.3348, 0.0014], ["Ga", 0.3284, 0.6683, 0.0004], ["Ga", 0.3295, 0.167, 0.9981], ["Ga", 0.4943, 0.4992, 0.9975], ["Ga", 0.6636, 0.833, 0.0072], ["Ga", 0.4988, 0.0014, 0.0028], ["Ga", 0.6586, 0.331, 0.9982], ["Ga", 0.8333, 0.6693, 0.9986], ["Ga", 0.8297, 0.1662, 0.9974], ["N", 0.1617, 0.666, 0.0138], ["N", 0.3306, 0.0022, 0.0132], ["N", 0.164, 0.1675, 0.013], ["N", 0.3309, 0.5013, 0.0131], ["N", 0.4971, 0.8329, 0.0148], ["N", 0.495, 0.3339, 0.0126], ["N", 0.663, 0.6643, 0.0124], ["N", 0.8318, 0.0014, 0.0129], ["N", 0.6672, 0.1695, 0.0134], ["N", 0.8266, 0.4988, 0.0122], ["N", 0.9972, 0.8316, 0.014], ["N", 0.9934, 0.3328, 0.0132], ["Ga", 0.1654, 0.6663, 0.0543], ["Ga", 0.3321, 0.0007, 0.0543], ["Ga", 0.1673, 0.167, 0.0541], ["Ga", 0.3336, 0.5002, 0.0541], ["Ga", 0.4981, 0.833, 0.0558], ["Ga", 0.4994, 0.333, 0.0536], ["Ga", 0.6663, 0.6639, 0.0546], ["Ga", 0.8353, 0.0026, 0.0548], ["Ga", 0.6681, 0.1684, 0.0542], ["Ga", 0.8325, 0.4994, 0.0535], ["Ga", 0.9998, 0.8326, 0.0544], ["Ga", 0.9988, 0.3336, 0.054], ["N", 0.0, 0.5, 0.0678], ["N", 0.1667, 0.8333, 0.0678], ["N", 0.0, 0.0, 0.0678], ["N", 0.1667, 0.3333, 0.0678], ["N", 0.3333, 0.6667, 0.0678], ["N", 0.3333, 0.1667, 0.0678], ["N", 0.5, 0.5, 0.0678], ["N", 0.6667, 0.8333, 0.0678], ["N", 0.5, 0.0, 0.0678], ["N", 0.6667, 0.3333, 0.0678], ["N", 0.8333, 0.6667, 0.0678], ["N", 0.8333, 0.1667, 0.0678], ["Ga", 0.0, 0.5, 0.1088], ["Ga", 0.1667, 0.8333, 0.1088], ["Ga", 0.0, 0.0, 0.1088], ["Ga", 0.1667, 0.3333, 0.1088], ["Ga", 0.3333, 0.6667, 0.1088], ["Ga", 0.3333, 0.1667, 0.1088], ["Ga", 0.5, 0.5, 0.1088], ["Ga", 0.6667, 0.8333, 0.1088], ["Ga", 0.5, 0.0, 0.1088], ["Ga", 0.6667, 0.3333, 0.1088], ["Ga", 0.8333, 0.6667, 0.1088], ["Ga", 0.8333, 0.1667, 0.1088], ["N", 0.1667, 0.6667, 0.1222], ["N", 0.3333, 1.0, 0.1222], ["N", 0.1667, 0.1667, 0.1222], ["N", 0.3333, 0.5, 0.1222], ["N", 0.5, 0.8333, 0.1222], ["N", 0.5, 0.3333, 0.1222], ["N", 0.6667, 0.6667, 0.1222], ["N", 0.8333, 1.0, 0.1222], ["N", 0.6667, 0.1667, 0.1222], ["N", 0.8333, 0.5, 0.1222], ["N", 0.0, 0.8333, 0.1222], ["N", 1.0, 0.3333, 0.1222], ["Ga", 0.1667, 0.6667, 0.1632], ["Ga", 0.3333, 1.0, 0.1632], ["Ga", 0.1667, 0.1667, 0.1632], ["Ga", 0.3333, 0.5, 0.1632], ["Ga", 0.5, 0.8333, 0.1632], ["Ga", 0.5, 0.3333, 0.1632], ["Ga", 0.6667, 0.6667, 0.1632], ["Ga", 0.8333, 1.0, 0.1632], ["Ga", 0.6667, 0.1667, 0.1632], ["Ga", 0.8333, 0.5, 0.1632], ["Ga", 0.0, 0.8333, 0.1632], ["Ga", 1.0, 0.3333, 0.1632], ["N", 0.0, 0.5, 0.1766], ["N", 0.1667, 0.8333, 0.1766], ["N", 0.0, 0.0, 0.1766], ["N", 0.1667, 0.3333, 0.1766], ["N", 0.3333, 0.6667, 0.1766], ["N", 0.3333, 0.1667, 0.1766], ["N", 0.5, 0.5, 0.1766], ["N", 0.6667, 0.8333, 0.1766], ["N", 0.5, 0.0, 0.1766], ["N", 0.6667, 0.3333, 0.1766], ["N", 0.8333, 0.6667, 0.1766], ["N", 0.8333, 0.1667, 0.1766], ["Ga", 0.0, 0.5, 0.2176], ["Ga", 0.1667, 0.8333, 0.2176], ["Ga", 0.0, 0.0, 0.2176], ["Ga", 0.1667, 0.3333, 0.2176], ["Ga", 0.3333, 0.6667, 0.2176], ["Ga", 0.3333, 0.1667, 0.2176], ["Ga", 0.5, 0.5, 0.2176], ["Ga", 0.6667, 0.8333, 0.2176], ["Ga", 0.5, 0.0, 0.2176], ["Ga", 0.6667, 0.3333, 0.2176], ["Ga", 0.8333, 0.6667, 0.2176], ["Ga", 0.8333, 0.1667, 0.2176], ["N", 0.1667, 0.6667, 0.231], ["N", 0.3333, 1.0, 0.231], ["N", 0.1667, 0.1667, 0.231], ["N", 0.3333, 0.5, 0.231], ["N", 0.5, 0.8333, 0.231], ["N", 0.5, 0.3333, 0.231], ["N", 0.6667, 0.6667, 0.231], ["N", 0.8333, 1.0, 0.231], ["N", 0.6667, 0.1667, 0.231], ["N", 0.8333, 0.5, 0.231], ["N", 0.0, 0.8333, 0.231], ["N", 1.0, 0.3333, 0.231], ["H", 0.3333, 1.0, 0.2524], ["H", 0.1667, 0.1667, 0.2524], ["H", 0.3333, 0.5, 0.2524], ["H", 0.5, 0.8333, 0.2524], ["H", 0.6667, 0.6667, 0.2524], ["H", 0.6667, 0.1667, 0.2524], ["H", 0.8333, 0.5, 0.2524], ["H", 0.0, 0.8333, 0.2524], ["H", 1.0, 0.3333, 0.2524], ["O", 0.8824, 0.1601, 0.7347], ["Sm", 0.9289, 0.3923, 0.8739], ["O", 0.0587, 0.0435, 0.6287], ["Sm", 0.0187, 0.1136, 0.7085], ["O", 0.7637, 0.4048, 0.8505], ["Sm", 0.24, 0.2199, 0.6464], ["O", 0.0067, 0.9909, 0.9624], ["O", 0.6342, 0.7424, 0.7811], ["N", 0.626, 0.3084, 0.9576], ["O", 0.3561, 0.7034, 0.9072], ["O", 0.6608, 0.7854, 0.6255], ["O", 0.7531, 0.6143, 0.741], ["Sm", 0.3889, 0.1121, 0.7235], ["O", 0.9112, 0.6494, 0.8959], ["O", 0.4815, 0.5768, 0.7374], ["N", 0.0937, 0.3831, 0.9071], ["Sm", 0.4378, 0.7264, 0.868], ["Sm", 0.653, 0.9513, 0.6478], ["O", 0.6519, 0.7373, 0.87], ["O", 0.998, 0.4826, 0.6292], ["O", 0.1676, 0.019, 0.7338], ["Sm", 0.7573, 0.4362, 0.7193], ["N", 0.9903, 0.4989, 0.9584], ["O", 0.4608, 0.0938, 0.8175], ["O", 0.4024, 0.7479, 0.8086], ["Sm", 0.206, 0.1821, 0.7718], ["O", 0.8329, 0.6783, 0.8286], ["O", 0.1243, 0.7681, 0.673], ["Sm", 0.1902, 0.3159, 0.8732], ["O", 0.2363, 0.5671, 0.7664], ["O", 0.3205, 0.1812, 0.9587], ["N", 0.7242, 0.0491, 0.7926], ["O", 0.9696, 0.5418, 0.7302], ["Sm", 0.5104, 0.0696, 0.8626], ["Sm", 0.5876, 0.5171, 0.7707], ["Sm", 0.9522, 0.2822, 0.654], ["N", 0.8246, 0.161, 0.9566], ["O", 0.1702, 0.8407, 0.9617], ["Sm", 0.6639, 0.7061, 0.7107], ["N", 0.4002, 0.2442, 0.6857], ["Nb", 0.9782, 0.8555, 0.8112], ["Sm", 0.3069, 0.8975, 0.6507], ["O", 0.745, 0.5764, 0.6831], ["O", 0.3111, 0.511, 0.8524], ["O", 0.5137, 0.9993, 0.9645], ["O", 0.3369, 0.6893, 0.9628], ["Sm", 0.0149, 0.8402, 0.9338], ["O", 0.6949, 0.3997, 0.7837], ["Sm", 0.6883, 0.0866, 0.7087], ["Sm", 0.6421, 0.8609, 0.8191], ["Sm", 0.9352, 0.5959, 0.6588], ["O", 0.817, 0.3213, 0.9149], ["O", 0.1762, 0.2972, 0.807], ["Sm", 0.3109, 0.5276, 0.9347], ["O", 0.1376, 0.925, 0.8345], ["O", 0.1595, 0.2854, 0.7394], ["O", 0.6207, 0.4447, 0.9072], ["Nb", 0.4663, 0.3473, 0.9356], ["O", 0.4901, 0.5993, 0.677], ["N", 0.9896, 0.9927, 0.7835], ["N", 0.3226, 0.3271, 0.91], ["O", 0.1508, 0.3458, 0.6245], ["Sm", 0.795, 0.9528, 0.759], ["N", 0.5324, 0.0759, 0.9098], ["O", 0.4071, 0.9501, 0.764], ["O", 0.8668, 0.9511, 0.8346], ["O", 0.6271, 0.9662, 0.8589], ["O", 0.8812, 0.8847, 0.7215], ["Sm", 0.7202, 0.5737, 0.8702], ["O", 0.6143, 0.8751, 0.7272], ["Sm", 0.4418, 0.748, 0.7602], ["Sm", 0.5658, 0.2371, 0.6589], ["O", 0.3368, 0.8581, 0.8547], ["Sm", 0.6398, 0.585, 0.6439], ["Sm", 0.8228, 0.9722, 0.877], ["O", 0.8584, 0.677, 0.6264], ["Sm", 0.6032, 0.1592, 0.7817], ["N", 0.3561, 0.7495, 0.6274], ["Nb", 0.9747, 0.3419, 0.9408], ["Sm", 0.8028, 0.5032, 0.9352], ["Sm", 0.2054, 0.5164, 0.8127], ["Sm", 0.8797, 0.5139, 0.8106], ["O", 0.9571, 0.2205, 0.8578], ["N", 0.5174, 0.0188, 0.6725], ["O", 0.4298, 0.4581, 0.6247], ["Sm", 0.3424, 0.8615, 0.9348], ["O", 0.3671, 0.1219, 0.6262], ["O", 0.6569, 0.3921, 0.6256], ["N", 0.1569, 0.3221, 0.6795], ["O", 0.7966, 0.3352, 0.6796], ["O", 0.7827, 0.1394, 0.6242], ["Sm", 0.2986, 0.8847, 0.8069], ["Nb", 0.6442, 0.155, 0.9412], ["Sm", 0.0008, 0.7885, 0.7415], ["O", 0.0678, 0.5701, 0.8435], ["O", 0.1931, 0.8794, 0.9064], ["Sm", 0.1318, 0.1659, 0.9364], ["O", 0.8426, 0.6805, 0.96], ["N", 0.4796, 0.4919, 0.9575], ["Sm", 0.9422, 0.1659, 0.813], ["O", 0.9755, 0.3813, 0.7943], ["O", 0.8303, 0.0693, 0.6773], ["O", 0.4183, 0.2933, 0.7514], ["O", 0.0019, 0.0144, 0.903], ["Sm", 0.3078, 0.5426, 0.649], ["Sm", 0.0413, 0.4054, 0.7496], ["Sm", 0.348, 0.3928, 0.7107], ["O", 0.1422, 0.3401, 0.962], ["O", 0.6224, 0.2108, 0.7333], ["N", 0.0362, 0.7538, 0.7871], ["Sm", 0.1185, 0.7742, 0.869]]}, "structure_after_r2scan": {"lattice_angstrom": [[9.567, 5.524, 0.0], [-9.567, 5.524, 0.0], [0.0, 0.0, 47.742]], "sites_fractional": [["Ga", 0.0035, 0.4966, 0.5906], ["Ga", 0.1656, 0.829, 0.5815], ["Ga", 0.0133, 0.0045, 0.592], ["Ga", 0.1632, 0.3349, 0.5858], ["Ga", 0.3451, 0.6915, 0.5877], ["Ga", 0.3449, 0.1609, 0.5869], ["Ga", 0.4839, 0.4882, 0.586], ["Ga", 0.6723, 0.8232, 0.5861], ["Ga", 0.4876, 0.979, 0.5884], ["Ga", 0.6669, 0.3394, 0.5884], ["Ga", 0.8425, 0.664, 0.589], ["Ga", 0.8222, 0.1597, 0.5867], ["N", 0.1654, 0.6621, 0.574], ["N", 0.3326, 0.9929, 0.5725], ["N", 0.1774, 0.1709, 0.5751], ["N", 0.329, 0.5103, 0.5742], ["N", 0.5157, 0.8357, 0.5711], ["N", 0.499, 0.3315, 0.573], ["N", 0.6667, 0.652, 0.5749], ["N", 0.8409, 0.9979, 0.576], ["N", 0.6531, 0.1615, 0.5753], ["N", 0.8414, 0.499, 0.5747], ["N", 0.0012, 0.8354, 0.5745], ["N", 0.9918, 0.3279, 0.5742], ["Ga", 0.1658, 0.6638, 0.5328], ["Ga", 0.3347, 0.0005, 0.532], ["Ga", 0.1679, 0.1667, 0.534], ["Ga", 0.3329, 0.5021, 0.5333], ["Ga", 0.502, 0.834, 0.5319], ["Ga", 0.5003, 0.3331, 0.5329], ["Ga", 0.6668, 0.6641, 0.5337], ["Ga", 0.8351, 0.9999, 0.5343], ["Ga", 0.6639, 0.166, 0.5341], ["Ga", 0.8349, 0.4999, 0.534], ["Ga", 0.9984, 0.8341, 0.5332], ["Ga", 0.9983, 0.3332, 0.5335], ["N", 0.0, 0.5, 0.5199], ["N", 0.1667, 0.8333, 0.5199], ["N", 0.0, 0.0, 0.5199], ["N", 0.1667, 0.3333, 0.5199], ["N", 0.3333, 0.6667, 0.5199], ["N", 0.3333, 0.1667, 0.5199], ["N", 0.5, 0.5, 0.5199], ["N", 0.6667, 0.8333, 0.5199], ["N", 0.5, 0.0, 0.5199], ["N", 0.6667, 0.3333, 0.5199], ["N", 0.8333, 0.6667, 0.5199], ["N", 0.8333, 0.1667, 0.5199], ["Ga", 0.0, 0.5, 0.4789], ["Ga", 0.1667, 0.8333, 0.4789], ["Ga", 0.0, 0.0, 0.4789], ["Ga", 0.1667, 0.3333, 0.4789], ["Ga", 0.3333, 0.6667, 0.4789], ["Ga", 0.3333, 0.1667, 0.4789], ["Ga", 0.5, 0.5, 0.4789], ["Ga", 0.6667, 0.8333, 0.4789], ["Ga", 0.5, 0.0, 0.4789], ["Ga", 0.6667, 0.3333, 0.4789], ["Ga", 0.8333, 0.6667, 0.4789], ["Ga", 0.8333, 0.1667, 0.4789], ["N", 0.1667, 0.6667, 0.4655], ["N", 0.3333, 1.0, 0.4655], ["N", 0.1667, 0.1667, 0.4655], ["N", 0.3333, 0.5, 0.4655], ["N", 0.5, 0.8333, 0.4655], ["N", 0.5, 0.3333, 0.4655], ["N", 0.6667, 0.6667, 0.4655], ["N", 0.8333, 1.0, 0.4655], ["N", 0.6667, 0.1667, 0.4655], ["N", 0.8333, 0.5, 0.4655], ["N", 0.0, 0.8333, 0.4655], ["N", 1.0, 0.3333, 0.4655], ["Ga", 0.1667, 0.6667, 0.4245], ["Ga", 0.3333, 1.0, 0.4245], ["Ga", 0.1667, 0.1667, 0.4245], ["Ga", 0.3333, 0.5, 0.4245], ["Ga", 0.5, 0.8333, 0.4245], ["Ga", 0.5, 0.3333, 0.4245], ["Ga", 0.6667, 0.6667, 0.4245], ["Ga", 0.8333, 1.0, 0.4245], ["Ga", 0.6667, 0.1667, 0.4245], ["Ga", 0.8333, 0.5, 0.4245], ["Ga", 0.0, 0.8333, 0.4245], ["Ga", 1.0, 0.3333, 0.4245], ["N", 0.0, 0.5, 0.4111], ["N", 0.1667, 0.8333, 0.4111], ["N", 0.0, 0.0, 0.4111], ["N", 0.1667, 0.3333, 0.4111], ["N", 0.3333, 0.6667, 0.4111], ["N", 0.3333, 0.1667, 0.4111], ["N", 0.5, 0.5, 0.4111], ["N", 0.6667, 0.8333, 0.4111], ["N", 0.5, 0.0, 0.4111], ["N", 0.6667, 0.3333, 0.4111], ["N", 0.8333, 0.6667, 0.4111], ["N", 0.8333, 0.1667, 0.4111], ["Ga", 0.0, 0.5, 0.3701], ["Ga", 0.1667, 0.8333, 0.3701], ["Ga", 0.0, 0.0, 0.3701], ["Ga", 0.1667, 0.3333, 0.3701], ["Ga", 0.3333, 0.6667, 0.3701], ["Ga", 0.3333, 0.1667, 0.3701], ["Ga", 0.5, 0.5, 0.3701], ["Ga", 0.6667, 0.8333, 0.3701], ["Ga", 0.5, 0.0, 0.3701], ["Ga", 0.6667, 0.3333, 0.3701], ["Ga", 0.8333, 0.6667, 0.3701], ["Ga", 0.8333, 0.1667, 0.3701], ["N", 0.1667, 0.6667, 0.3567], ["N", 0.3333, 1.0, 0.3567], ["N", 0.1667, 0.1667, 0.3567], ["N", 0.3333, 0.5, 0.3567], ["N", 0.5, 0.8333, 0.3567], ["N", 0.5, 0.3333, 0.3567], ["N", 0.6667, 0.6667, 0.3567], ["N", 0.8333, 1.0, 0.3567], ["N", 0.6667, 0.1667, 0.3567], ["N", 0.8333, 0.5, 0.3567], ["N", 0.0, 0.8333, 0.3567], ["N", 1.0, 0.3333, 0.3567], ["H", 0.3333, 1.0, 0.3353], ["H", 0.1667, 0.1667, 0.3353], ["H", 0.3333, 0.5, 0.3353], ["H", 0.5, 0.8333, 0.3353], ["H", 0.6667, 0.6667, 0.3353], ["H", 0.6667, 0.1667, 0.3353], ["H", 0.8333, 0.5, 0.3353], ["H", 0.0, 0.8333, 0.3353], ["H", 1.0, 0.3333, 0.3353], ["Ga", 0.0001, 0.5036, 0.9986], ["Ga", 0.164, 0.8337, 0.0007], ["Ga", 0.0009, 0.0001, 0.0015], ["Ga", 0.1651, 0.337, 0.0015], ["Ga", 0.3318, 0.6703, 0.9998], ["Ga", 0.3331, 0.1694, 0.9986], ["Ga", 0.4965, 0.5012, 0.9972], ["Ga", 0.6654, 0.8345, 0.007], ["Ga", 0.5019, 0.0039, 0.0032], ["Ga", 0.6609, 0.3319, 0.9983], ["Ga", 0.8334, 0.6706, 0.0001], ["Ga", 0.8321, 0.167, 0.9984], ["N", 0.1652, 0.6673, 0.0139], ["N", 0.333, 0.0036, 0.0135], ["N", 0.1679, 0.1702, 0.0135], ["N", 0.3338, 0.5038, 0.0132], ["N", 0.4992, 0.8348, 0.0149], ["N", 0.4982, 0.3364, 0.0128], ["N", 0.6631, 0.6658, 0.0132], ["N", 0.8329, 0.0021, 0.0138], ["N", 0.6697, 0.1717, 0.014], ["N", 0.8299, 0.5, 0.0123], ["N", 0.9983, 0.8335, 0.0148], ["N", 0.9966, 0.3341, 0.0135], ["Ga", 0.1659, 0.6661, 0.0542], ["Ga", 0.3324, 0.001, 0.0543], ["Ga", 0.168, 0.1677, 0.0542], ["Ga", 0.334, 0.5006, 0.0539], ["Ga", 0.4981, 0.833, 0.0556], ["Ga", 0.4999, 0.3336, 0.0535], ["Ga", 0.6659, 0.6641, 0.0547], ["Ga", 0.835, 0.0025, 0.055], ["Ga", 0.6683, 0.1689, 0.0543], ["Ga", 0.8329, 0.4992, 0.0534], ["Ga", 0.9999, 0.8329, 0.0548], ["Ga", 0.9993, 0.3338, 0.054], ["N", 0.0, 0.5, 0.0678], ["N", 0.1667, 0.8333, 0.0678], ["N", 0.0, 0.0, 0.0678], ["N", 0.1667, 0.3333, 0.0678], ["N", 0.3333, 0.6667, 0.0678], ["N", 0.3333, 0.1667, 0.0678], ["N", 0.5, 0.5, 0.0678], ["N", 0.6667, 0.8333, 0.0678], ["N", 0.5, 0.0, 0.0678], ["N", 0.6667, 0.3333, 0.0678], ["N", 0.8333, 0.6667, 0.0678], ["N", 0.8333, 0.1667, 0.0678], ["Ga", 0.0, 0.5, 0.1088], ["Ga", 0.1667, 0.8333, 0.1088], ["Ga", 0.0, 0.0, 0.1088], ["Ga", 0.1667, 0.3333, 0.1088], ["Ga", 0.3333, 0.6667, 0.1088], ["Ga", 0.3333, 0.1667, 0.1088], ["Ga", 0.5, 0.5, 0.1088], ["Ga", 0.6667, 0.8333, 0.1088], ["Ga", 0.5, 0.0, 0.1088], ["Ga", 0.6667, 0.3333, 0.1088], ["Ga", 0.8333, 0.6667, 0.1088], ["Ga", 0.8333, 0.1667, 0.1088], ["N", 0.1667, 0.6667, 0.1222], ["N", 0.3333, 1.0, 0.1222], ["N", 0.1667, 0.1667, 0.1222], ["N", 0.3333, 0.5, 0.1222], ["N", 0.5, 0.8333, 0.1222], ["N", 0.5, 0.3333, 0.1222], ["N", 0.6667, 0.6667, 0.1222], ["N", 0.8333, 1.0, 0.1222], ["N", 0.6667, 0.1667, 0.1222], ["N", 0.8333, 0.5, 0.1222], ["N", 0.0, 0.8333, 0.1222], ["N", 1.0, 0.3333, 0.1222], ["Ga", 0.1667, 0.6667, 0.1632], ["Ga", 0.3333, 1.0, 0.1632], ["Ga", 0.1667, 0.1667, 0.1632], ["Ga", 0.3333, 0.5, 0.1632], ["Ga", 0.5, 0.8333, 0.1632], ["Ga", 0.5, 0.3333, 0.1632], ["Ga", 0.6667, 0.6667, 0.1632], ["Ga", 0.8333, 1.0, 0.1632], ["Ga", 0.6667, 0.1667, 0.1632], ["Ga", 0.8333, 0.5, 0.1632], ["Ga", 0.0, 0.8333, 0.1632], ["Ga", 1.0, 0.3333, 0.1632], ["N", 0.0, 0.5, 0.1766], ["N", 0.1667, 0.8333, 0.1766], ["N", 0.0, 0.0, 0.1766], ["N", 0.1667, 0.3333, 0.1766], ["N", 0.3333, 0.6667, 0.1766], ["N", 0.3333, 0.1667, 0.1766], ["N", 0.5, 0.5, 0.1766], ["N", 0.6667, 0.8333, 0.1766], ["N", 0.5, 0.0, 0.1766], ["N", 0.6667, 0.3333, 0.1766], ["N", 0.8333, 0.6667, 0.1766], ["N", 0.8333, 0.1667, 0.1766], ["Ga", 0.0, 0.5, 0.2176], ["Ga", 0.1667, 0.8333, 0.2176], ["Ga", 0.0, 0.0, 0.2176], ["Ga", 0.1667, 0.3333, 0.2176], ["Ga", 0.3333, 0.6667, 0.2176], ["Ga", 0.3333, 0.1667, 0.2176], ["Ga", 0.5, 0.5, 0.2176], ["Ga", 0.6667, 0.8333, 0.2176], ["Ga", 0.5, 0.0, 0.2176], ["Ga", 0.6667, 0.3333, 0.2176], ["Ga", 0.8333, 0.6667, 0.2176], ["Ga", 0.8333, 0.1667, 0.2176], ["N", 0.1667, 0.6667, 0.231], ["N", 0.3333, 1.0, 0.231], ["N", 0.1667, 0.1667, 0.231], ["N", 0.3333, 0.5, 0.231], ["N", 0.5, 0.8333, 0.231], ["N", 0.5, 0.3333, 0.231], ["N", 0.6667, 0.6667, 0.231], ["N", 0.8333, 1.0, 0.231], ["N", 0.6667, 0.1667, 0.231], ["N", 0.8333, 0.5, 0.231], ["N", 0.0, 0.8333, 0.231], ["N", 1.0, 0.3333, 0.231], ["H", 0.3333, 1.0, 0.2524], ["H", 0.1667, 0.1667, 0.2524], ["H", 0.3333, 0.5, 0.2524], ["H", 0.5, 0.8333, 0.2524], ["H", 0.6667, 0.6667, 0.2524], ["H", 0.6667, 0.1667, 0.2524], ["H", 0.8333, 0.5, 0.2524], ["H", 0.0, 0.8333, 0.2524], ["H", 1.0, 0.3333, 0.2524], ["O", 0.9103, 0.1656, 0.7338], ["Sm", 0.95, 0.4093, 0.8746], ["O", 0.0767, 0.0269, 0.628], ["Sm", 0.0526, 0.1131, 0.7083], ["O", 0.7642, 0.399, 0.8496], ["Sm", 0.2533, 0.2258, 0.6441], ["O", 0.0054, 0.9996, 0.964], ["O", 0.6433, 0.7496, 0.7805], ["N", 0.6325, 0.3099, 0.9578], ["O", 0.3046, 0.7047, 0.9034], ["O", 0.6501, 0.7819, 0.6239], ["O", 0.7785, 0.6354, 0.7422], ["Sm", 0.3993, 0.095, 0.7216], ["O", 0.918, 0.6513, 0.8949], ["O", 0.5065, 0.5865, 0.7374], ["N", 0.0963, 0.3641, 0.908], ["Sm", 0.4398, 0.753, 0.8675], ["Sm", 0.6435, 0.9499, 0.6471], ["O", 0.6553, 0.7552, 0.8722], ["O", 0.0305, 0.5075, 0.6298], ["O", 0.1836, 0.0256, 0.7358], ["Sm", 0.7637, 0.4369, 0.7242], ["N", 0.0031, 0.4993, 0.9587], ["O", 0.4554, 0.1211, 0.8149], ["O", 0.4112, 0.7554, 0.8117], ["Sm", 0.2413, 0.186, 0.7749], ["O", 0.8053, 0.6733, 0.822], ["O", 0.131, 0.7827, 0.6799], ["Sm", 0.2075, 0.31, 0.8691], ["O", 0.2582, 0.5682, 0.766], ["O", 0.3335, 0.1863, 0.9596], ["N", 0.7321, 0.0467, 0.7921], ["O", 0.9899, 0.5553, 0.7285], ["Sm", 0.5436, 0.1196, 0.8612], ["Sm", 0.608, 0.5296, 0.7727], ["Sm", 0.9576, 0.2831, 0.6544], ["N", 0.8311, 0.1613, 0.9581], ["O", 0.162, 0.8389, 0.9631], ["Sm", 0.6816, 0.7153, 0.7087], ["N", 0.3869, 0.2283, 0.6844], ["Nb", 0.9806, 0.8571, 0.8111], ["Sm", 0.3037, 0.929, 0.6522], ["O", 0.7304, 0.5507, 0.6836], ["O", 0.3302, 0.5234, 0.8551], ["O", 0.5247, 0.0085, 0.9653], ["O", 0.3489, 0.6966, 0.9624], ["Sm", 0.0027, 0.8443, 0.9346], ["O", 0.7303, 0.4094, 0.7768], ["Sm", 0.7111, 0.0933, 0.708], ["Sm", 0.6578, 0.8539, 0.8209], ["Sm", 0.9452, 0.5995, 0.662], ["O", 0.8245, 0.3187, 0.9154], ["O", 0.2035, 0.3003, 0.8124], ["Sm", 0.3136, 0.5332, 0.9317], ["O", 0.1321, 0.9251, 0.8363], ["O", 0.1855, 0.2869, 0.7412], ["O", 0.6285, 0.4452, 0.9067], ["Nb", 0.4761, 0.3521, 0.9361], ["O", 0.4959, 0.6124, 0.6753], ["N", 0.0066, 0.0025, 0.7858], ["N", 0.3392, 0.3287, 0.9089], ["O", 0.1465, 0.3387, 0.6236], ["Sm", 0.8131, 0.9532, 0.7585], ["N", 0.5499, 0.0716, 0.9096], ["O", 0.4116, 0.9523, 0.7632], ["O", 0.8838, 0.9561, 0.8374], ["O", 0.6404, 0.9943, 0.8556], ["O", 0.9057, 0.8889, 0.7191], ["Sm", 0.7219, 0.5828, 0.8696], ["O", 0.6286, 0.8798, 0.7259], ["Sm", 0.4577, 0.7632, 0.7601], ["Sm", 0.5844, 0.2552, 0.6604], ["O", 0.3586, 0.9005, 0.8551], ["Sm", 0.643, 0.5878, 0.6424], ["Sm", 0.8258, 0.9955, 0.8792], ["O", 0.8713, 0.6834, 0.6272], ["Sm", 0.614, 0.1641, 0.781], ["N", 0.3834, 0.8257, 0.6197], ["Nb", 0.9809, 0.338, 0.9414], ["Sm", 0.8136, 0.5079, 0.9358], ["Sm", 0.2228, 0.5223, 0.813], ["Sm", 0.8987, 0.5236, 0.8089], ["O", 0.9686, 0.2319, 0.8575], ["N", 0.5144, 0.0255, 0.6753], ["O", 0.427, 0.4533, 0.6242], ["Sm", 0.3426, 0.875, 0.9357], ["O", 0.3887, 0.1395, 0.6244], ["O", 0.669, 0.3996, 0.6243], ["N", 0.1782, 0.3555, 0.6795], ["O", 0.8139, 0.3392, 0.6812], ["O", 0.7781, 0.146, 0.6242], ["Sm", 0.3012, 0.8927, 0.8081], ["Nb", 0.6555, 0.1583, 0.9411], ["Sm", 0.0261, 0.7847, 0.7391], ["O", 0.0872, 0.5861, 0.8428], ["O", 0.1999, 0.9199, 0.9091], ["Sm", 0.1429, 0.1701, 0.9349], ["O", 0.831, 0.6789, 0.9621], ["N", 0.4863, 0.4972, 0.9575], ["Sm", 0.9556, 0.1692, 0.8124], ["O", 0.9959, 0.3866, 0.793], ["O", 0.8449, 0.0654, 0.6751], ["O", 0.4495, 0.3027, 0.7504], ["O", 0.9965, 0.01, 0.9044], ["Sm", 0.2992, 0.5421, 0.6494], ["Sm", 0.0618, 0.4083, 0.747], ["Sm", 0.3692, 0.4006, 0.711], ["O", 0.1522, 0.3455, 0.9626], ["O", 0.6324, 0.206, 0.7332], ["N", 0.0504, 0.759, 0.7886], ["Sm", 0.1414, 0.7933, 0.8726]]}, "definitions": "The barrier for holes is the channel's valence edge less the insulator's, and that for electrons is the insulator's conduction edge less the channel's. By our own rule, the glass's valence edge passes over one filled level for every 20 anions, which in oxides usually puts it 0.2 to 0.7 eV under the highest, and with nitrogen can put it further. Its conduction edge passes over up to as many empty levels that are spread over fewer than ten atoms.", "run_times": ["r²SCAN and HSE06 on the channel's crystal in our DFT code (4 atoms): 11 s on 16 vCPUs (Intel Xeon).", "melt, quench and vibrations of the glass with PET-MAD, 6 runs (98 atoms): 893 to 1,673 s each on 4 vCPUs (Intel Xeon).", "r²SCAN relaxation of the glass in our DFT code, 6 runs (98 atoms): 257 to 866 s each on 16 vCPUs (AMD EPYC, Intel Xeon).", "levels of the glass in our DFT code, once with HSE06 and twice with dielectric-dependent PBE0, 6 runs (98 atoms): 407 to 1,509 s each on 16 vCPUs (Intel Xeon).", "melt and quench of the insulator on the channel with PET-MAD, 10 runs (279 atoms): 781 to 1,547 s each on 16 vCPUs (AMD EPYC, Intel Xeon).", "r²SCAN relaxation of the stack in our DFT code, 10 runs (369 atoms): 558 to 919 s each on 16 vCPUs (AMD EPYC, Intel Xeon)."]}